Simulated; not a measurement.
{"formula": "K2GaSb2", "space_group": "Pnma", "property": "relaxed structure and formation energy", "method": {"name": "r²SCAN+rVV10", "program": "dft"}, "notes": ["A learned potential took the relaxation's first steps, and DFT finished it. No distortion of lower symmetry was looked for, except any that an order of spins or orbitals brings, so the crystal may be unstable against one.", "The values with spin–orbit coupling rest on a further run, with no atom moved. All the others leave it out.", "The hull is built from a list of measured and predicted phases of these elements, in the same method. Most of those were relaxed by a learned potential and then loosely by DFT, which in a few left the potential's cell as it was.", "A label such as K1 counts that element's sites, in the structure's order.", "The formation energy is relative to bcc K, α-Ga and rhombohedral Sb.", "Our list of phases has no other structure of this formula, so none was compared.", "The gap in r²SCAN+rVV10 is typically 20 to 30% too narrow, by our tests."], "values": {"formation_energy_eV_per_atom": -0.529, "energy_above_hull_meV_per_atom": 0, "cohesive_energy_eV_per_atom": 2.62, "band_gap_eV": 1.24, "gap_is_direct": false, "least_direct_gap_eV": 1.3, "density_g_per_cm3": 3.7, "volume_Å3_per_atom": 35.15, "magnetic_order": "none", "formation_energy_with_spin_orbit_eV_per_atom": -0.53, "band_gap_with_spin_orbit_eV": 1.23, "least_direct_gap_with_spin_orbit_eV": 1.29, "dimensions_of_bonding": 3, "is_polar": false, "nearest_neighbours_Å": {"Ga–Sb": 2.57, "K–Sb": 3.46}, "neighbours": {"K1": "6 Sb at 3.62 to 3.89 Å, 3 Ga (1 at 3.72, 1 at 3.79 and 1 at 4.14 Å) and 3 K (1 at 3.97, 1 at 4.11 and 1 at 4.19 Å) [1 more Sb at 4.60 Å]", "K2": "6 Sb at 3.46 to 3.92 Å, 3 Ga (1 at 3.56, 1 at 3.59 and 1 at 3.73 Å) and 2 K at 3.97 and 4.11 Å [1 more Sb at 4.66 Å]", "Ga1": "3 Sb at 2.57 Å and 4 K (2 at 3.56 and 2 at 3.72 Å)", "Ga2": "3 Sb (1 at 2.59, 1 at 2.61 and 1 at 2.63 Å) and 6 K (2 at 3.59, 2 at 3.73 and 2 at 3.79 Å)", "Sb1 and Sb4": "2 Ga at 2.57 to 2.63 Å (95 to 112° apart) and 6 K at 3.46 to 3.92 Å [more K from 4.60 Å]", "Sb2 and Sb3": "1 Ga at 2.57 to 2.59 Å, 1 Sb at 2.85 Å (Ga–Sb–Sb 99 to 103°) and 6 K at 3.50 to 3.89 Å [more K from 4.66 Å]"}, "shortest_distances_of_other_pairs_Å": {"Ga–Ga": 3.84}, "lowest_mixture_of_other_formulas": [{"formula": "K6GaSb5", "space_group": "Pmmn", "share_of_atoms": 0.423, "formation_energy_eV_per_atom": -0.561, "structure_is_by_analogy": true}, {"formula": "K2Ga2Sb3", "space_group": "P2_1/c", "share_of_atoms": 0.412, "formation_energy_eV_per_atom": -0.461, "structure_is_from": "the Materials Project"}, {"formula": "K3Ga2Sb2", "space_group": "Immm", "share_of_atoms": 0.165, "formation_energy_eV_per_atom": -0.493, "structure_is_from": "Alexandria"}], "energy_above_that_mixture_meV_per_atom": -20}, "measured": ["Measured on K2GaSb2 (orthorhombic): density 3.64 g/cm³ (calculated from X-ray cell).", "Measured on K2GaSb2 (orthorhombic): density 3.64 g/cm³ (X-ray density)."], "structure": {"cell": {"a": 15.055, "b": 10.28, "c": 9.085}, "sites": [["K", "8d", 0.0159, 0.0275, 0.2269], ["K", "8d", 0.2338, 0.5299, 0.5906], ["Ga", "4c", 0.0941, 0.25, 0.5843], ["Ga", "4c", 0.3209, 0.25, 0.7766], ["Sb", "4c", 0.1517, 0.25, 0.8501], ["Sb", "4c", 0.2016, 0.25, 0.3646], ["Sb", "4c", 0.3714, 0.25, 0.504], ["Sb", "4c", 0.4309, 0.25, 0.9984]], "relaxed_in": "r²SCAN+rVV10", "before_relaxation": {"source": "a calculated one from the Materials Project", "space_group": "Pnma", "cell": {"a": 15.146, "b": 10.408, "c": 9.21}, "sites": [["K", "8d", 0.0148, 0.0264, 0.2294], ["K", "8d", 0.2347, 0.5301, 0.5886], ["Ga", "4c", 0.0948, 0.25, 0.5829], ["Ga", "4c", 0.3216, 0.25, 0.7752], ["Sb", "4c", 0.153, 0.25, 0.8457], ["Sb", "4c", 0.2024, 0.25, 0.3657], ["Sb", "4c", 0.3713, 0.25, 0.5053], ["Sb", "4c", 0.4309, 0.25, 0.9958]]}}, "notes_on_the_results": {"notes": ["The relaxed crystal is itself among the listed phases, one from the Materials Project, and the Materials Project or the COD lists a sample in its space group.", "No moments survive from a start with parallel spins.", "The band gap is indirect, from the zone-boundary point k = (0, 0.5, 0.5) to Γ. The least direct gap lies at a point near k = (0.1, 0.06, 0.06). Here k is in the reciprocal axes of the conventional cell."], "on_the_method": {"known_error": "On compounds with a large volume per atom in our tests, it missed measured formation enthalpies by 0.06 eV per atom and volumes by 1.7% on average. Its competing phases and elements may have used any of our builds. Put on one zero, their energies agreed within 0.13 meV per atom in nine of ten, but about one magnetic run in fifty ended in another state."}}, "run_times": {"relaxation_and_ground_state": ["The learned potential PET-MAD, first guess at the structure, which DFT may not use (40 atoms): 13 s on 4 vCPUs (AMD EPYC).", "r²SCAN+rVV10 single point, 2 runs (40 atoms, 8 k-points): 15 s and 24 s (spin-polarised) on 16 vCPUs (AMD EPYC).", "r²SCAN+rVV10 relaxation, 2 runs (40 atoms): 28 s (36 k-points, 2 steps) and 30 s (8 k-points, 8 steps) on 16 vCPUs (AMD EPYC).", "r²SCAN+rVV10 single point with band energies, 3 runs (40 atoms, 8 k-points): from 25 s (bands at 17 k-points) to 41 s (bands at 34 k-points) on 16 vCPUs (AMD EPYC), summing to 94 s.", "r²SCAN+rVV10+SOC single point with band energies (40 atoms, 8 k-points, bands at 15 k-points): 84 s on 16 vCPUs (AMD EPYC).", "Together these used 74 vCPU-minutes."]}}